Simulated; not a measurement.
{"formula": "Mn5Ga2B2", "space_group": "Cmce", "property": "altermagnetism and spin splitting", "method": {"name": "r²SCAN", "program": "dft", "known_error": "Its classing of a given order agreed with a second analysis for all 137 antiferromagnets in our tests, so it is as sure as the calculated order and structure."}, "notes": ["The remaining notes are on the crystal's structure and ground state.", "r²SCAN can give a metal moments that are too large, or that the real one lacks, and can choose the wrong order."], "structure": {"cell": {"a": 13.478, "b": 5.558, "c": 5.52}, "sites": [["Mn", "4a", 0, 0, 0], ["Mn", "16g", 0.1073, 0.1759, 0.3193], ["Ga", "8d", 0.2321, 0, 0], ["B", "8f", 0, 0.1141, 0.6164]], "relaxed_in": "r²SCAN", "starting_structure": "a calculated one from the Alexandria database"}, "values": {"is_altermagnet": false, "largest_spin_moment_within_a_sphere_μB": 2.79, "best_other_order_less_best_altermagnet_meV_per_magnetic_atom": -71}, "ground_state": {"method": "r²SCAN", "program": "dft", "energy_above_hull_meV_per_atom": 91, "magnetic_order": "antiferromagnetic"}, "notes_on_the_results": {"notes": ["In the calculated order, spins are parallel out to 2.48 Å, and opposed in all of the Mn1–Mn2 pairs at 2.52 Å and in none of the Mn2–Mn2 pairs at 2.79 Å. An element's sites are numbered as they come in the structure. The real crystal's pattern can be another.", "It isn't an altermagnet, since a translation takes one spin's atoms to the other's, which makes the two spins' bands the same at every k-point. Of the orders that were searched, the best altermagnet lies 71 meV per Mn higher. That compares the best order of each sort on the structure and k-points of the search's rougher runs, and so leaves out what each gains by relaxing."]}}